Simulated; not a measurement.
{"material": "amorphous SiO₂/largely crystalline HfO₂ with an oxide layer of 50% Ra and 50% Zr, at 10.9×10¹⁴ cations/cm²", "family": "thinner and thicker dipole layers between amorphous silica and largely crystalline hafnia", "design": {"dopant": "Ra", "codopant": "Zr", "share": 50, "cations": 12}, "added_cations_1e14_per_cm2": {"Ra": 5.44, "Zr": 5.44}, "method": "Learned potentials made this structure. NEP89 quenched the two films, and PET-MAD relaxed them, and then, with every mass set to 25 u, melted the middle of the stack at 5000 K, held it at 3200 K for 4.5 ps, cooled it to 1400 K in 9 ps and then to 100 K, and relaxed it. r²SCAN at 500 eV (PAW, Γ point, dipole correction) then relaxed it for up to 12 steps, towards 0.12 eV/Å. Atoms tagged 0 stayed where the potentials put them, and those tagged 2 moved as one body. The undoped stacks' and crystalline oxides' values were calculated beforehand in the DFT code, with the same PAW files. A threshold shift is the vacuum step of a blank, which is the same stack with a layer of HfO₂, less this stack's. The blank's layer has as many cations as this one. What HSE06 adds to the blank is taken from a blank with eight. No cell was tested for whether bonds still join the silica to the hafnia.", "check_against_measurements": "At this dose the method failed its check. With La, Al and Y, mean shifts from the blank were 0.37 V off, where predicting no shift gives 0.29, though the three came out in the measured order. From the stack with no layer, which wasn't the check's zero, they were 0.20 V off. The measured values were interpolated or scaled from other doses, and the other elements and quantities are unchecked at this one. No measured shift was compared for Ra. No measured shift was compared for Zr.", "limits": "There is no silicon channel, gate metal or fixed charge, and the layer was put at the interface by hand. The potentials have no explicit long-range electrostatics. PET-MAD's energies favour large dipoles more than r²SCAN's do, so it probably exaggerates differences between layers. The slab's free faces can set its gap. The melt's height is fixed by an assumed volume for each oxide, which the added thickness mostly repeats.", "note": "This is one small glass. Its step scatters from glass to glass by 0.6 to 1.2 V, depending on the layer, so only the mean of many is a prediction. A state's shares are as the DFT code divides it among the atoms, and another division would give other shares.", "zero_of_the_shifts": "The blank only adds HfO₂ to HfO₂, which should shift nothing, yet its vacuum step lies 0.41 ± 0.05 V from that of the stack with no layer, for an unknown cause. So the zero of these shifts is unsure by about that much, and those from the blank were mostly more negative than the measured ones.", "threshold_shift_of_all_cells_V": {"mean": -0.946, "standard_error": 0.072, "cells": 127, "mean_from_the_stack_with_no_layer": -0.534}, "r2SCAN": {"vacuum_step_hafnia_less_silica_eV": 0.082, "slab_gap_eV": 3.577, "highest_filled_state_shares": {"O": 0.95, "Si": 0.0, "Hf": 0.05, "Zr": 0.0, "Ra": 0.0}, "lowest_empty_state_shares": {"O": 0.57, "Si": 0.03, "Hf": 0.03, "Zr": 0.19, "Ra": 0.19}, "threshold_shift_V": -1.632, "largest_force_left_eV_per_angstrom": 0.086, "dopants": {"Ra": {"effective_coordination_number": 5.86, "oxygen_bond_angstrom": 2.81, "share_of_its_oxygens_on_Si": 0.26, "share_of_its_oxygens_on_Hf": 0.45}, "Zr": {"effective_coordination_number": 4.49, "oxygen_bond_angstrom": 2.022, "share_of_its_oxygens_on_Si": 0.43, "share_of_its_oxygens_on_Hf": 0.14}}, "Si_O_Si_bridges": 43, "oxygens_on_one_Si": 10, "O_O_bonds": 0}, "structure_from_the_learned_potentials": {"cell_angstrom": [10.5, 10.5, 31.0], "elements": "O Si Si O O O Si O O O O Si O Si Si O Si Si O O O Si Si O O O O O O O O O Si O O O Si Si O O O Si O O O O Si O Si O Si O O O O Si O O Si Si O O Si Si O O Si O Si O O O Hf O O Hf O O Hf O O O Hf Hf Hf O O Hf O O Hf O O Hf O O O Hf O O O O O O Hf Hf O O O O O O O O O O O Hf Hf O O O O O O Hf Hf O O Hf O O Hf Hf Hf O O O O Hf O Hf Hf Hf O O O O O O O O O O Zr Ra Ra O O O Ra Zr Ra O Zr Zr O Zr Ra O Ra O O Zr", "tags": "110111100111101011111011101101111001010000000011000001100111110010010000122122112221122122111222111111122111211212221221112122122211222221111221111111111111111111111111111111", "positions_angstrom": [[1.439, 2.365, 9.402], [1.784, 8.12, 9.331], [0.545, 3.571, 8.762], [1.161, 1.228, 11.884], [0.082, 4.405, 10.073], [6.167, 1.684, 10.091], [2.496, 6.039, 12.902], [4.433, 6.752, 5.175], [5.133, 9.379, 5.671], [7.446, 10.009, 9.499], [4.855, 5.473, 9.412], [0.07, 4.763, 11.654], [8.241, 1.977, 14.624], [8.955, 9.348, 6.811], [3.681, 10.042, 11.029], [5.259, 4.156, 5.231], [1.158, 8.404, 14.288], [10.279, 8.852, 11.45], [7.252, 5.063, 14.004], [5.264, 6.962, 14.238], [2.208, 9.559, 14.86], [8.358, 6.497, 8.065], [3.316, 3.448, 13.07], [6.797, 6.629, 11.531], [4.898, 3.699, 12.893], [4.256, 7.725, 7.612], [8.746, 6.662, 9.62], [3.822, 6.248, 12.067], [6.817, 6.023, 7.989], [0.004, 3.616, 12.769], [9.798, 10.192, 10.716], [8.96, 8.02, 11.925], [5.994, 0.205, 9.371], [9.848, 2.943, 7.788], [9.446, 10.3, 8.025], [3.099, 2.097, 13.952], [4.066, 5.213, 5.609], [2.094, 2.021, 10.837], [5.896, 3.523, 7.641], [5.955, 1.586, 5.716], [10.474, 4.151, 5.498], [6.244, 3.152, 6.095], [1.408, 8.662, 7.848], [2.59, 8.597, 5.608], [10.284, 9.016, 5.886], [8.441, 7.936, 7.385], [8.344, 6.683, 11.169], [3.419, 1.106, 10.65], [6.064, 0.06, 6.329], [7.864, 3.404, 5.909], [1.165, 8.214, 6.315], [2.559, 4.74, 5.161], [1.379, 4.453, 7.664], [8.71, 1.805, 9.753], [2.604, 3.378, 11.599], [1.242, 4.994, 6.113], [0.971, 6.608, 6.144], [2.518, 6.679, 9.211], [7.483, 2.64, 10.414], [8.905, 0.219, 9.476], [5.154, 9.793, 10.41], [7.15, 4.108, 9.805], [9.262, 3.897, 6.573], [3.867, 6.323, 8.402], [2.678, 9.17, 10.15], [5.434, 0.229, 7.829], [4.122, 8.143, 6.014], [0.524, 7.957, 10.34], [6.134, 4.733, 8.702], [9.126, 5.378, 7.215], [7.634, 10.082, 6.172], [3.843, 5.244, 7.208], [3.772, 2.215, 20.328], [5.48, 7.64, 24.022], [5.478, 10.363, 23.829], [0.183, 2.277, 20.262], [8.979, 7.639, 24.021], [7.231, 5.153, 25.783], [0.177, 7.53, 20.663], [0.225, 3.73, 21.755], [8.982, 10.362, 23.829], [0.229, 2.712, 25.833], [8.979, 3.86, 25.41], [8.966, 4.893, 21.704], [7.271, 2.286, 20.682], [3.728, 5.154, 25.784], [8.977, 2.389, 24.021], [3.574, 7.485, 20.474], [3.728, 7.962, 25.836], [7.229, 2.712, 25.839], [8.987, 10.14, 21.698], [0.213, 1.022, 22.09], [3.791, 3.723, 21.806], [8.981, 9.109, 25.412], [0.23, 7.961, 25.835], [0.23, 10.404, 25.786], [1.821, 8.754, 20.107], [2.006, 4.763, 21.693], [7.134, 7.56, 18.21], [9.487, 4.031, 15.732], [7.226, 6.291, 22.052], [0.211, 8.966, 22.077], [3.655, 8.97, 21.92], [0.228, 5.154, 25.784], [1.98, 3.859, 25.41], [7.274, 7.58, 20.318], [1.914, 0.958, 20.177], [7.173, 9.016, 21.77], [7.229, 10.402, 25.786], [3.728, 0.994, 22.069], [0.464, 1.193, 15.243], [8.981, 5.113, 23.826], [3.762, 6.23, 22.111], [1.98, 10.362, 23.829], [5.48, 5.114, 23.827], [5.48, 2.388, 24.023], [1.812, 6.209, 20.332], [5.48, 3.86, 25.41], [7.229, 6.524, 24.31], [9.074, 8.746, 20.116], [8.932, 1.018, 20.208], [0.119, 6.246, 22.222], [1.98, 2.388, 24.021], [7.264, 0.992, 22.226], [3.73, 2.712, 25.836], [3.729, 1.273, 24.312], [5.497, 4.9, 21.638], [7.23, 7.961, 25.837], [1.978, 5.113, 23.827], [1.98, 9.109, 25.411], [2.068, 3.47, 19.983], [5.486, 6.233, 20.043], [0.228, 6.524, 24.309], [5.48, 9.11, 25.412], [0.228, 1.273, 24.31], [1.979, 7.64, 24.019], [3.729, 10.403, 25.787], [3.772, 1.816, 18.284], [5.288, 8.743, 19.924], [1.924, 10.145, 21.736], [4.531, 8.704, 16.478], [7.228, 1.274, 24.312], [3.729, 6.524, 24.309], [5.401, 10.047, 21.695], [3.34, 7.087, 18.485], [2.672, 4.72, 13.874], [8.847, 3.526, 20.079], [9.105, 5.461, 11.926], [0.221, 2.136, 18.12], [7.74, 2.856, 11.978], [10.486, 7.993, 15.217], [7.853, 2.106, 17.488], [3.671, 9.844, 12.642], [6.091, 9.576, 14.46], [1.607, 0.759, 13.758], [2.885, 4.322, 17.473], [1.86, 10.373, 17.803], [8.998, 6.233, 20.132], [7.226, 3.747, 22.059], [5.637, 3.458, 20.041], [6.018, 0.358, 17.729], [5.65, 5.63, 12.821], [6.071, 1.251, 13.18], [2.312, 7.3, 13.932], [5.158, 7.214, 17.784], [8.701, 3.679, 13.766], [0.623, 9.17, 12.86], [9.504, 2.184, 16.433], [7.946, 7.681, 14.862], [5.631, 0.95, 20.238], [7.69, 4.722, 17.883], [1.157, 5.905, 12.029], [5.287, 5.465, 17.013], [4.372, 8.695, 14.481]]}, "structure_after_r2SCAN": {"cell_angstrom": [10.5, 10.5, 31.0], "elements": "O Si Si O O O Si O O O O Si O Si Si O Si Si O O O Si Si O O O O O O O O O Si O O O Si Si O O O Si O O O O Si O Si O Si O O O O Si O O Si Si O O Si Si O O Si O Si O O O Hf O O Hf O O Hf O O O Hf Hf Hf O O Hf O O Hf O O Hf O O O Hf O O O O O O Hf Hf O O O O O O O O O O O Hf Hf O O O O O O Hf Hf O O Hf O O Hf Hf Hf O O O O Hf O Hf Hf Hf O O O O O O O O O O Zr Ra Ra O O O Ra Zr Ra O Zr Zr O Zr Ra O Ra O O Zr", "tags": "110111100111101011111011101101111001010000000011000001100111110010010000122122112221122122111222111111122111211212221221112122122211222221111221111111111111111111111111111111", "positions_angstrom": [[1.475, 2.383, 9.355], [1.736, 8.086, 9.326], [0.545, 3.571, 8.762], [1.094, 1.142, 11.736], [0.013, 4.371, 10.047], [6.108, 1.663, 10.06], [2.324, 5.953, 12.929], [4.433, 6.752, 5.175], [5.133, 9.379, 5.671], [7.406, 9.987, 9.444], [4.846, 5.462, 9.404], [-0.032, 4.691, 11.633], [8.088, 1.82, 14.238], [8.955, 9.348, 6.811], [3.631, 10.007, 10.98], [5.259, 4.156, 5.231], [0.917, 8.361, 14.228], [10.131, 8.758, 11.388], [7.172, 5.046, 14.069], [5.258, 6.953, 14.252], [1.979, 9.531, 14.706], [8.358, 6.497, 8.065], [3.166, 3.379, 13.141], [6.667, 6.457, 11.473], [4.75, 3.652, 13.071], [4.256, 7.725, 7.612], [8.701, 6.609, 9.626], [3.707, 6.198, 12.202], [6.817, 6.023, 7.989], [-0.085, 3.52, 12.723], [9.687, 10.134, 10.705], [8.816, 7.942, 11.862], [5.956, 0.182, 9.372], [9.848, 2.943, 7.788], [9.446, 10.3, 8.025], [2.871, 2.007, 13.953], [4.066, 5.213, 5.609], [2.081, 1.985, 10.802], [5.896, 3.523, 7.641], [5.955, 1.586, 5.716], [10.474, 4.151, 5.498], [6.244, 3.152, 6.095], [1.408, 8.662, 7.848], [2.59, 8.597, 5.608], [10.284, 9.016, 5.886], [8.441, 7.936, 7.385], [8.216, 6.586, 11.166], [3.411, 1.077, 10.605], [6.064, 0.06, 6.329], [7.864, 3.404, 5.909], [1.165, 8.214, 6.315], [2.559, 4.74, 5.161], [1.379, 4.453, 7.664], [8.657, 1.788, 9.768], [2.574, 3.316, 11.61], [1.242, 4.994, 6.113], [0.971, 6.608, 6.144], [2.503, 6.661, 9.192], [7.407, 2.625, 10.396], [8.853, 0.209, 9.464], [5.119, 9.75, 10.385], [7.183, 4.084, 9.73], [9.262, 3.897, 6.573], [3.867, 6.323, 8.402], [2.622, 9.149, 10.108], [5.434, 0.229, 7.829], [4.122, 8.143, 6.014], [0.443, 7.917, 10.276], [6.134, 4.733, 8.702], [9.126, 5.378, 7.215], [7.634, 10.082, 6.172], [3.843, 5.244, 7.208], [2.811, 1.636, 19.956], [4.526, 7.044, 23.655], [4.525, 9.768, 23.462], [-0.73, 1.683, 19.956], [8.026, 7.044, 23.654], [6.278, 4.558, 25.416], [-0.761, 6.959, 20.311], [-0.714, 3.155, 21.443], [8.028, 9.767, 23.462], [-0.725, 2.117, 25.466], [8.026, 3.265, 25.043], [8.043, 4.308, 21.33], [6.334, 1.73, 20.379], [2.775, 4.559, 25.417], [8.024, 1.794, 23.654], [2.628, 6.924, 20.104], [2.775, 7.367, 25.469], [6.275, 2.116, 25.472], [8.034, 9.554, 21.332], [-0.736, 0.428, 21.724], [2.882, 3.159, 21.401], [8.027, 8.514, 25.045], [-0.724, 7.366, 25.468], [-0.723, 9.809, 25.419], [0.875, 8.173, 19.778], [1.068, 4.192, 21.32], [6.275, 7.01, 17.822], [9.181, 3.726, 15.716], [6.276, 5.714, 21.675], [-0.744, 8.381, 21.726], [2.722, 8.386, 21.55], [-0.725, 4.559, 25.417], [1.026, 3.264, 25.043], [6.339, 7.012, 19.962], [1.044, 0.38, 19.862], [6.241, 8.432, 21.414], [6.276, 9.807, 25.419], [2.78, 0.403, 21.752], [0.082, 0.989, 15.054], [8.028, 4.518, 23.459], [2.82, 5.648, 21.733], [1.027, 9.767, 23.462], [4.526, 4.518, 23.461], [4.526, 1.793, 23.656], [0.878, 5.626, 19.942], [4.526, 3.265, 25.044], [6.275, 5.929, 23.943], [8.137, 8.167, 19.753], [7.95, 0.429, 19.854], [-0.816, 5.664, 21.85], [1.026, 1.793, 23.654], [6.316, 0.392, 21.881], [2.776, 2.117, 25.47], [2.776, 0.678, 23.945], [4.574, 4.335, 21.249], [6.276, 7.366, 25.471], [1.025, 4.518, 23.46], [1.026, 8.514, 25.044], [1.086, 2.906, 19.672], [4.555, 5.684, 19.644], [-0.725, 5.928, 23.942], [4.527, 8.515, 25.045], [-0.726, 0.678, 23.944], [1.026, 7.045, 23.652], [2.776, 9.808, 25.42], [2.895, 1.368, 17.965], [4.39, 8.18, 19.585], [0.996, 9.556, 21.38], [3.781, 8.349, 16.303], [6.275, 0.679, 23.945], [2.775, 5.929, 23.943], [4.463, 9.482, 21.336], [2.395, 6.648, 18.102], [2.409, 4.622, 13.88], [7.93, 2.934, 19.745], [8.998, 5.365, 11.91], [-0.576, 1.477, 17.903], [7.523, 2.91, 11.944], [10.246, 8.036, 15.208], [7.103, 1.612, 16.88], [3.595, 9.75, 12.563], [5.654, 9.63, 14.748], [1.346, 0.713, 13.671], [1.796, 3.863, 17.174], [1.175, 9.743, 17.469], [8.059, 5.652, 19.762], [6.298, 3.174, 21.748], [4.805, 2.947, 19.657], [5.182, -0.078, 17.434], [5.58, 5.554, 12.906], [5.86, 1.14, 13.113], [2.029, 7.199, 13.94], [4.24, 6.688, 17.449], [8.581, 3.624, 13.702], [0.457, 9.082, 12.776], [8.918, 1.802, 16.193], [7.612, 7.54, 15.411], [4.658, 0.428, 19.948], [6.616, 4.131, 17.581], [1.046, 5.846, 11.963], [4.249, 4.967, 16.63], [4.103, 8.572, 14.368]]}, "run_times": ["melt and quench of 2 cells with the learned potential PET-MAD, 64 runs (174 atoms): 2,303 to 6,166 s each on 4 vCPUs (AMD EPYC, Intel Xeon).", "r²SCAN relaxation, 127 runs (174 atoms): 258 to 2,136 s each on 16 vCPUs (AMD EPYC, Intel Xeon).", "HSE06 single point, 4 runs (174 atoms): 678 to 1,135 s each on 16 vCPUs (AMD EPYC)."]}